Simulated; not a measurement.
{"formula": "NiMnSbO6", "space_group": "P-31c", "property": "orbital make-up of the electronic states", "method": {"name": "r²SCAN+U (U = 2.4 eV on Ni and 1.7 eV on Mn), with Löwdin's projections of the states", "program": "our DFT code", "known_error": "In our tests on eleven compounds of Cr to Ni, VASP's U, which acts on other orbitals than our DFT code's, gave the d states 1 to 9 points more of the valence edge, in one made the lowest empty state another band's, and moved the d states' centre up by up to 0.4 eV and the anion's p down by up to 0.6 in the five where those were compared, while another choice of orbitals often changes a share by 10 to 60% of itself."}, "notes": ["Our DFT code projects the states on free atoms' orbitals, made orthogonal by Löwdin's method, and our own script averages over energy, so counts and shares are approximate.", "A shell's centre is the mean energy of the middle 80% of its filled states, over all its element's atoms, and its marks are the means around their 10% and 90% points. Its count includes its share of the bonds, so a formally empty shell has one too.", "What a shell has below the lowest energy that is counted, as in the 2s bands of N, O and F, is left out, so its count can be short.", "Energies are from the Fermi level, and states are counted down to −12 eV, or −17 for Sb 5s. A shell may have gaps between its marks, so its centre is a mean and needn't be a level. Weight in a distant band can pull a mark far out, and the centre too.", "The U lowers the filled states of the shell that it acts on and raises the empty ones, so these figures depend on its size.", "Densities of states are of both spins, and are converged to about 5%, except beside narrow peaks and in dips. Those at the Fermi level are averaged over about 0.1 eV, so beside a steep edge they take in its tail.", "The rest of the states lies in shells that aren't named, such as most elements' outer s, or in no orbital, as between the atoms. Most metals' empty p shells aren't projected on, so their neighbours' counts and shares take in part of that weight.", "These states are calculated without spin–orbit coupling, which would split Sb 5p.", "The remaining notes are on the crystal's structure and ground state.", "r²SCAN+U can choose the wrong magnetic order, or give one to a crystal that really has none."], "caution": "The crystal's structure or ground state is in some doubt; see the notes after the results.", "structure": {"cell": {"a": 5.031, "c": 8.563}, "sites": [["Ni", "2b", 0, 0, 0], ["Mn", "2c", "1/3", "2/3", 0.25], ["Sb", "2d", "2/3", "1/3", 0.25], ["O", "12i", 0.0134, 0.3553, 0.1296]], "relaxed_in": "r²SCAN+U (U = 2.4 eV on Ni and 1.7 eV on Mn)", "starting_structure": "a calculated one from the Alexandria database"}, "values": {"filled_shells": {"Ni 3d": {"electrons_per_atom": 8.1, "centre_eV": -2.85, "lower_mark_eV": -5.4, "upper_mark_eV": -1.1}, "Mn 3d": {"electrons_per_atom": 4.8, "centre_eV": -4.16, "lower_mark_eV": -6.2, "upper_mark_eV": -1.6}, "Sb 5s": {"electrons_per_atom": 0.7, "centre_eV": -8.14, "lower_mark_eV": -8.5, "upper_mark_eV": -4.9}, "Sb 5p": {"electrons_per_atom": 1.0, "centre_eV": -4.98, "lower_mark_eV": -6.3, "upper_mark_eV": -2.5}, "O 2p": {"electrons_per_atom": 4.9, "centre_eV": -3.03, "lower_mark_eV": -6.0, "upper_mark_eV": -0.8}}, "states_at_the_fermi_level_per_eV_per_atom": 0.41, "mean_states_per_eV_per_atom_in_ranges_from_the_fermi_level": {"−1.5 to 0 eV": 0.69, "−0.3 to 0 eV": 0.35, "0 to 0.3 eV": 0.37, "0 to 1.5 eV": 0.074}, "shares_at_the_fermi_level_percent": {"O 2p": 86, "Ni 3d": 8, "Mn 3d": 4, "the rest": 1}, "states_at_the_fermi_level_per_eV_per_atom_of_its_element": {"Ni 3d": 0.3, "Mn 3d": 0.15, "Sb 5s": 0.001, "Sb 5p": 0.01, "O 2p": 0.53}}, "ground_state": {"method": "r²SCAN+U", "program": "our DFT code", "energy_above_hull_meV_per_atom": 154, "magnetic_order": "ferrimagnetic"}, "notes_on_the_results": {"notes": ["Within 1.5 eV of the Fermi level the density of states, per eV and atom and averaged over about 0.1 eV, is highest (1.06) at the lower end of that range. Within 1.5 eV of the Fermi level it is lowest (0.000) at +1.25 eV.", "The remaining notes are on the crystal's structure and ground state.", "The Mn ions lie on a symmetry axis and, by a rough count from the net moment, may have their d level partly filled, and no run started from a Jahn–Teller distortion that alternates from ion to ion. So r²SCAN+U could have missed a gap that needs such a distortion, or an order of the orbitals or charges.", "The electrons with a U may settle in several states, and this is the lowest that a search found in this cell.", "The crystal comes out as a metal with its U, which suits insulators: a U favours moments, and an order of charges or orbitals that would open a gap can be missed."]}, "run_times": {"this_property": ["Our DFT code, r²SCAN+U single point with density of states (18 atoms, 256 k-points, 1,800-point k-mesh for the density of states, spin-polarised): 46 s on 16 vCPUs (AMD EPYC)."]}}